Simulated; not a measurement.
{"formula": "Ga3SiCN3", "space_group": "Pm", "property": "piezoelectric response", "method": {"name": "r²SCAN, from the Berry phases and stresses of strained cells, the Born charges and the vibrations at Γ, at 0 K", "program": "dft", "known_error": "In our tests of r²SCAN on three crystals like wurtzite, d₃₃ was 2 to 20% from the measured one, and a soft crystal's coefficients, or those whose electrons' and atoms' parts largely cancel, can be much further off."}, "notes": ["The coefficients are the independent ones of one domain, in Voigt's notation, with x along a and y in the plane of a and b. e is for a held strain, and d for a free crystal. Both change sign in the inverted crystal.", "The remaining notes are on the crystal's structure and ground state.", "The gap in r²SCAN is typically 20 to 30% too narrow, by our tests."], "structure": {"cell": {"a": 5.141, "b": 3.145, "c": 5.457, "beta": 90.33}, "sites": [["Ga", "1a", 0, 0, 0], ["Ga", "1a", 0.4956, 0, 0.6673], ["Ga", "1b", 0.4999, 0.5, 0.1746], ["Si", "1b", 0.9971, 0.5, 0.5007], ["C", "1a", 0.8829, 0, 0.6503], ["N", "1a", 0.3805, 0, 0.0061], ["N", "1b", 0.3446, 0.5, 0.5006], ["N", "1b", 0.8839, 0.5, 0.1908]], "relaxed_in": "r²SCAN", "starting_structure": "a calculated one from the Open Quantum Materials Database"}, "values": {"largest_longitudinal_e_C_per_m2": 0.7, "largest_longitudinal_d_pC_per_N": 1.9, "largest_shear_d_pC_per_N": 3.0, "size_of_hydrostatic_d_pC_per_N": 0.5, "largest_longitudinal_g_mV_m_per_N": 19.8, "largest_thickness_coupling_k2_percent": 1.1, "largest_shear_thickness_coupling_k2_percent": 1.5, "largest_clamped_film_e31f_C_per_m2": 0.48, "largest_harvesting_figure_GPa": 2.6, "e_C_per_m2": {"e11": 0.7, "e12": -0.32, "e13": -0.35, "e15": -0.03, "e24": -0.12, "e26": -0.2, "e31": -0.05, "e32": -0.17, "e33": -0.07, "e35": -0.26}, "d_pC_per_N": {"d11": 1.9, "d12": -0.9, "d13": -1.0, "d15": -0.3, "d24": -0.9, "d26": -1.8, "d31": 0.0, "d32": -0.4, "d33": -0.1, "d35": -2.3}, "elastic_constants_GPa": {"C11": 452, "C12": 83.0, "C13": 88.5, "C22": 402, "C23": 125, "C33": 399, "C44": 132, "C55": 113, "C66": 112, "C15": 2.6, "C25": 1.9, "C35": -2.9, "C46": 3.1}}, "ground_state": {"method": "r²SCAN", "program": "dft", "energy_above_hull_meV_per_atom": 52, "magnetic_order": "none"}, "notes_on_the_results": {"notes": ["The longitudinal e is largest in size along (x, y, z) = (−1.00, 0.00, 0.03), at −0.70 C/m². Of that, +0.84 comes from the electrons with the atoms held, and −1.54 from the atoms' shifts.", "A plate's most nearly longitudinal thickness vibration has a coupling k² of up to 1.1%, with the plate's normal along (x, y, z) = (−1.00, 0.00, 0.04). Along it, the static permittivity with the cell held is 10.7, and the stiffness against stretching is 451 GPa. A shear thickness vibration's k² is up to 1.5%, with the normal along (x, y, z) = (0.82, 0.34, 0.45). Its motion is along (x, y, z) = (−0.44, 0.59, 0.68), with an e of 0.46 C/m² in size and a stiffness at zero field of 156 GPa. The static permittivity along that normal is 10.3.", "In a film that its substrate holds in the plane, the transverse coefficient e₃₁,f, which is the charge on its faces for a stretch in the plane, is up to 0.48 C/m² in size, with the film's normal along a. With that normal, e₃₁,f is −0.48 C/m² for a stretch along (x, y, z) = (0.00, 0.00, 1.00), against −0.44 for one across that. Of the −0.48, +0.61 comes from the electrons with the atoms held, and −1.09 from the atoms' shifts. The harvesting figure e₃₁,f²/ε is up to 2.6 GPa, with the normal along (x, y, z) = (−0.43, 0.00, 0.90), where the film's relative permittivity is 9.9.", "In size, the largest longitudinal d is 1.9 pC/N, along (x, y, z) = (−1.00, 0.00, 0.03). The largest voltage coefficient g of a plate with electrodes on its faces, which is d over the free crystal's permittivity, both along its normal, is 19.8 mV m/N, along (x, y, z) = (−1.00, 0.00, 0.03). The largest shear coefficient of any cut is 3.0 pC/N in size, with the field along (x, y, z) = (0.86, 0.31, 0.41), and the shear in a plane that contains the field. The hydrostatic coefficient, which is the polarisation that an equal pressure on all sides gives, is 0.5 pC/N in size."]}, "run_times": {"this_property": ["r²SCAN DFPT Γ-point phonons, permittivity and Born charges with their ground state (8 atoms, 90 k-points, further k-points of its own for the field's response): 92 s on 4 vCPUs (Intel Xeon Platinum 8175M).", "r²SCAN single point with Berry-phase polarisation, 9 runs (8 atoms, 200 k-points): 8 to 14 s each on 4 vCPUs (AMD EPYC), summing to 97 s.", "Together these used 13 vCPU-minutes."]}}